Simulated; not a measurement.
{"formula": "Ba2TaO4", "space_group": "I4/mmm", "property": "one free layer's structure and bands, and the energy to peel it off the crystal", "method": {"name": "r²SCAN+rVV10", "program": "dft", "known_error": "Layers with moments or a Hubbard U are all but untested against measurement, and in our tests of r²SCAN+rVV10 on others its exfoliation energies lay within the wide scatter of measurements for three crystals and 35% under the one measurement for a fourth, and of gapless layers only graphene has been compared, whose work function it put 0.3 eV too low."}, "notes": ["The layer's values leave out spin–orbit coupling.", "Without a Hubbard U, r²SCAN can turn an insulating oxide or halide with moments into a metal, so the real layer may have a gap.", "The layer was relaxed with about 14 Å of vacuum between its images, keeping its symmetry, and wasn't tested for distortions or unstable vibrations. Its cell is converged to about 0.3% by its stress, with any steps made between relaxations in fixed cells.", "The space group and the ground state are the bulk crystal's, as are the sizes of the errors in the later notes, though their warnings about the method hold for the layer too."], "caution": "Some of these results are doubtful; see the notes after them.", "structure": {"free_layer": {"layer_group_in_its_standard_setting": "p4/mmm", "cell": {"a": 4.015, "b": 4.015, "gamma": 90.0}, "columns": ["element", "x", "y", "height_Å"], "atoms": [["Ba", 0.0, 0.0, -2.118], ["Ba", 0.0, 0.0, 2.118], ["Ta", 0.5, 0.5, 0.0], ["O", 0.5, 0.5, -1.97], ["O", 0.0, 0.5, 0.0], ["O", 0.5, 0.0, 0.0], ["O", 0.5, 0.5, 1.97]], "relaxed_in": "r²SCAN+rVV10"}, "bulk_crystal": {"cell": {"a": 3.98, "c": 18.932}, "sites": [["Ba", "4e", 0, 0, 0.3816], ["Ta", "2a", 0, 0, 0], ["O", "4c", 0, 0.5, 0], ["O", "4e", 0, 0, 0.1039]], "relaxed_in": "r²SCAN+rVV10", "starting_structure": "a calculated one from the Alexandria database"}}, "values": {"exfoliation_energy_meV_per_Å2": 33.8, "exfoliation_energy_meV_per_atom": 76, "layer_band_gap_eV": 0.0, "layer_states_at_fermi_level_per_eV_per_atom": 0.26, "layer_work_function_eV": 2.8, "layer_magnetic_order": "ferromagnetic", "layer_net_moment_μB_per_formula_unit": 0.5, "layer_thickness_between_outermost_nuclei_Å": 4.24, "layer_strain_when_freed_percent": 0.9, "layer_spacing_in_the_crystal_Å": 9.47, "shortest_contact_between_layers_Å": 5.26}, "ground_state": {"method": "r²SCAN+rVV10", "program": "dft", "energy_above_hull_meV_per_atom": 91, "magnetic_order": "none"}, "notes_on_the_results": {"notes": ["Those differ slightly, which adds to the error of any difference between the runs, and can by itself fail a check.", "Unlike the crystal, the free layer has moments, from a start with parallel spins, which alone was tried.", "The shortest contact between the crystal's layers is Ba–O, which may be partly a chemical bond, unlike those in the van der Waals crystals of our tests.", "The remaining notes are on the crystal's structure and ground state.", "Another structure of this formula, one from Alexandria in space group I4/mmm too but 26% smaller in volume, lies 72 meV per atom below the crystal."]}, "run_times": {"this_property": ["r²SCAN+rVV10 single point, 2 runs (7 atoms, 1,372 k-points): 13 to 22 s each on 16 vCPUs (AMD EPYC).", "r²SCAN+rVV10 single point, 4 runs (7 atoms, 196 k-points, cell with vacuum): from 19 s to 1.8 min (spin-polarised) on 4 vCPUs (AMD EPYC), summing to 4.9 min.", "r²SCAN+rVV10 relaxation in a fixed cell, 3 runs (7 atoms, 196 k-points, spin-polarised, cell with vacuum): from 60 s (4 steps) to 81 s (5 steps) on 16 vCPUs, summing to 3.5 min.", "r²SCAN+rVV10 single point with band energies (7 atoms, 196 k-points, bands at 103 k-points, spin-polarised, cell with vacuum): 30 s on 16 vCPUs (AMD EPYC).", "Together these used 93 vCPU-minutes."]}}